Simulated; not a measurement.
{"formula": "HgCl", "space_group": "I4/mmm", "property": "the optical frequencies, with the atoms that move in each", "method": {"name": "lattice dynamics at Γ, starting from the crystal as relaxed in RPBE", "program": "our DFT code", "run_in": "RPBE", "as_run": ["Our DFT code calculated the vibrations at Γ by perturbation theory in RPBE, for the relaxed crystal."], "in_general": "The harmonic frequencies at the zone centre of the primitive cell are calculated in the ground state's own method and magnetic order, for a metal or an insulator. They leave out the longitudinal shift, anharmonicity and the rest of the zone, so they can't show that a crystal is stable. Against 15 or more crystals' measurements, r²SCAN's and HSE06's highest frequency was typically 2 or 3% off, more if soft. Our DFT code gives the force constants, or VASP the forces on displaced atoms, from which our own scripts take them. The scripts impose the crystal's symmetry and the acoustic sum rule, and find the modes."}, "notes": ["Our DFT code calculated the vibrations at Γ by perturbation theory in RPBE, for the relaxed crystal."], "caution": "Some of these results are doubtful; see the notes after them.", "structure": {"cell": {"a": 5.645, "c": 11.294}, "sites": [["Hg", "4e", 0, 0, 0.1155], ["Cl", "4e", 0, 0, 0.327]], "relaxed_in": "RPBE", "starting_structure": "a measured one from the Crystallography Open Database"}, "values": {"lowest_optical_vibration_at_Γ_in_cm⁻¹": 28, "highest_vibration_at_Γ_without_the_longitudinal_shift_in_cm⁻¹": 296}, "notes_on_the_results": {"notes": ["Optical vibrations at Γ in cm⁻¹, each with the element that has the largest share of its kinetic energy: 28 (×2, 66% Hg), 42 (×2, 85% Cl), 91 (×2, 66% Cl), 142 (74% Hg), 268 (85% Cl), 296 (74% Cl). In a polar crystal these are the transverse frequencies.", "Each element's frequency in cm⁻¹, if one of its atoms moved in every primitive cell, all in step, with the other atoms held, as a root mean square over sites and directions: Hg 96 and Cl 156. The root mean square of all the frequencies at Γ, with the three acoustic ones as zero, is 130 cm⁻¹."], "on_the_method": {"caveats": ["Its layers, chains or molecules are all but unbound in this functional, so its volume probably depends on where the relaxation stopped."]}}, "run_times": {"this_calculation": ["Our DFT code, RPBE DFPT Γ-point phonons with their ground state (4 atoms, 75 k-points): 46 s on 4 vCPUs (Intel Xeon)."]}}